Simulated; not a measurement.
{"formula": "BNH2Br2", "space_group": "Cmc2_1", "property": "relaxed structure and formation energy", "method": {"name": "r²SCAN+rVV10", "program": "dft", "known_error": "On molecular and organic crystals with hydrogen in our tests, none with a Hubbard U, it put 14 formation energies 0.1 eV per atom below their measured enthalpies, and made volumes 5% too small, on average. Its competing phases and elements may have used any of our builds. Put on one zero, their energies agreed within 0.13 meV per atom in nine of ten, but about one magnetic run in fifty ended in another state."}, "notes": ["A learned potential took the relaxation's first steps, and DFT finished it. No distortion of lower symmetry was looked for, except any that an order of spins or orbitals brings, so the crystal may be unstable against one.", "The hull is built from a list of measured and predicted phases of these elements, in the same method. Most of those were relaxed by a learned potential and then loosely by DFT, which in a few left the potential's cell as it was.", "The formation energy leaves out zero-point energy, which matters with so much hydrogen, and in our tests those of compounds rich in N–H bonds lay 0.06 to 0.19 eV per atom below their measured enthalpies.", "Our list of phases has no other structure of this formula, so none was compared.", "The gap in r²SCAN+rVV10 is typically 20 to 30% too narrow, by our tests."], "values": {"formation_energy_eV_per_atom": -0.684, "energy_above_hull_meV_per_atom": 44, "cohesive_energy_eV_per_atom": 3.81, "band_gap_eV": 5.25, "gap_is_direct": true, "least_direct_gap_eV": 5.25, "density_g_per_cm3": 3.14, "volume_Å3_per_atom": 16.46, "magnetic_order": "none", "dimensions_of_bonding": 1, "is_polar": true, "nearest_neighbours_Å": {"N–H": 1.03, "B–N": 1.56, "B–Br": 2.02}, "neighbours": {"B": "2 N at 1.56 and 1.59 Å (114° apart) and 2 Br at 2.02 Å", "N": "2 H at 1.03 Å (104° apart) and 2 B at 1.56 and 1.59 Å (B–N–B 124°)", "H": "1 N at 1.03 Å, facing 1 Br at 2.47 Å (N–H···Br 136°)", "Br": "1 B at 2.02 Å"}, "lowest_mixture_of_other_formulas": [{"formula": "BNH3Br3", "space_group": "Pbca", "share_of_atoms": 0.889, "formation_energy_eV_per_atom": -0.642, "structure_is_by_analogy": true}, {"formula": "BN", "space_group": "P6_3/mmc", "share_of_atoms": 0.111, "formation_energy_eV_per_atom": -1.409, "structure_is_from": "the Materials Project"}], "energy_above_that_mixture_meV_per_atom": 44}, "structure": {"cell": {"a": 12.804, "b": 6.608, "c": 4.668}, "sites": [["B", "4a", 0, 0.1144, 0], ["N", "4a", 0, 0.093, 0.3394], ["H", "8b", 0.0632, 0.1731, 0.4145], ["Br", "8b", 0.132, 0.2642, 0.8915]], "relaxed_in": "r²SCAN+rVV10", "before_relaxation": {"source": "a calculated one from the Alexandria database", "space_group": "Cmc2_1", "cell": {"a": 13.959, "b": 7.356, "c": 4.684}, "sites": [["B", "4a", 0, 0.1061, 0], ["N", "4a", 0, 0.0819, 0.3396], ["H", "8b", 0.0584, 0.1538, 0.4173], ["Br", "8b", 0.121, 0.2448, 0.895]]}}, "notes_on_the_results": {"notes": ["Through its 2 N and 2 Br, B shares corners with 2 B (B–N–B 124°).", "The strongest bonds, judged by their lengths, form chains, and the shortest contact between those is Br–Br at 3.82 Å.", "The formation energy is relative to α-rhombohedral B, N₂ molecules, H₂ molecules and solid Br₂.", "No moments survive from a start with parallel spins.", "The band gap is direct, at the zone-boundary point k = (1, 0, 0). Here k is in the reciprocal axes of the conventional cell."]}, "run_times": {"relaxation_and_ground_state": ["The learned potential PET-MAD, first guess at the structure, which DFT may not use (12 atoms): 13 s on 4 vCPUs (AMD EPYC).", "r²SCAN+rVV10 single point (12 atoms, 48 k-points, spin-polarised): 15 s on 4 vCPUs (Intel Xeon).", "r²SCAN+rVV10 relaxation, 2 runs (12 atoms, 48 k-points): 10 s (2 steps) and 40 s (8 steps) on 4 vCPUs (Intel Xeon).", "r²SCAN+rVV10 relaxation (12 atoms, 192 k-points, 2 steps): 7 s on 16 vCPUs (Intel Xeon).", "r²SCAN+rVV10 single point with band energies (12 atoms, 48 k-points, bands at 77 k-points): 8 s on 16 vCPUs (Intel Xeon).", "r²SCAN+rVV10 single point with band energies (12 atoms, 48 k-points, bands at 4 k-points): 7 s on 4 vCPUs (Intel Xeon).", "Together these used 9.7 vCPU-minutes."]}}